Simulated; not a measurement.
{"formula": "Sr2NBr", "space_group": "P6_3/mmc", "property": "electric field gradients and quadrupole couplings", "method": {"name": "r²SCAN+rVV10", "program": "dft", "known_error": "In our tests on 74 crystals, 83 quadrupole couplings of various elements lay typically 10% from the measured ones, and within 25% four times in five, though small ones can be far off."}, "notes": ["The gradients are for atoms at rest. Vzz is the tensor's principal value of largest size. A coupling is the size of eQVzz/h, for the isotope's tabulated quadrupole moment Q (Stone, IAEA, INDC(NDS)-0833, 2021).", "The remaining notes are on the crystal's structure and ground state.", "The gap in r²SCAN+rVV10 is typically 20 to 30% too narrow, by our tests."], "structure": {"cell": {"a": 3.908, "c": 14.614}, "sites": [["Sr", "4f", "1/3", "2/3", 0.591], ["N", "2a", 0, 0, 0], ["Br", "2c", "1/3", "2/3", 0.25]], "relaxed_in": "r²SCAN+rVV10", "starting_structure": "a calculated one from the Alexandria database"}, "values": {"sites": {"Sr": {"Vzz_1e21_V_per_m2": 2.99, "asymmetry": 0.0, "isotope": "87Sr", "quadrupole_coupling_size_MHz": 22.0, "highest_NQR_line_MHz": 3.67}, "N": {"Vzz_1e21_V_per_m2": 1.14, "asymmetry": 0.0, "isotope": "14N", "quadrupole_coupling_size_MHz": 0.562, "highest_NQR_line_MHz": 0.421}, "Br": {"Vzz_1e21_V_per_m2": 6.88, "asymmetry": 0.0, "Vzz_axis": "along c", "isotope": "79Br", "quadrupole_coupling_size_MHz": 51.4, "highest_NQR_line_MHz": 25.7}}}, "ground_state": {"method": "r²SCAN+rVV10", "program": "dft", "energy_above_hull_meV_per_atom": 0, "magnetic_order": "none"}, "notes_on_the_results": {"notes": ["By Löwdin's projections, Br's p orbital along the axis of Vzz holds 1.75 electrons, and the two across it 1.81 each on average. These counts move charge from anions to cations, so they compare only between sites with like neighbours, and to about 0.03 electron. In our tests an imbalance of under 0.2 electron followed the gradient poorly."]}, "run_times": {"this_property": ["r²SCAN+rVV10 single point with electric field gradients (8 atoms, 300 k-points): 8 s on 4 vCPUs (Intel Xeon).", "r²SCAN+rVV10 single point (8 atoms, 300 k-points): 15 s on 4 vCPUs (Intel Xeon).", "Together these used 92 vCPU-seconds."]}}